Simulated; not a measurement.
{"series": "Ions by the loss of O from M(O)Me2, in the gas", "what_changes": "the central atom, M", "about": "These values are gathered from the members' own records, and the series may have further members that aren't given here. A pair of members is compared in the methods that have both. The methods disagree on it if two put it in opposite orders, each by more than any stated margin, and it's otherwise too close to tell if one is within that margin. Signs are counted likewise. A percentage is null where the mean size is within the margin. Agreement between methods doesn't show that they're right.", "quantities": [{"quantity": "the threshold at 0 K of dissociative attachment, with the electron on what is lost, in eV", "methods_and_checks": ["A threshold is the least energy that an electron has to bring for the parts at rest, with no barrier or resonance calculated, and a negative one means that the step gives out energy. Single points in PySCF, in a triple-zeta basis with diffuse functions (quadruple zeta for CCSD(T)), on ωB97X-D3(BJ) structures, with a shared spin–orbit shift and, unless the value is vertical, zero-point energy. A member may never have been made. Each ion has the lowest form that any start reached. Other isomers weren't searched for, and may lie lower. Thresholds of attachment aren't checked against measurements."], "members": [{"member": "e⁻ + V(O)Me2 → VMe2 + O⁻", "note": "ωB97M-V is 0.73 eV from CCSD(T) for this value, so the main value is unsure. CCSD(T) is unsure, since its triples move it by 1.02 eV for this value.", "ωB97M-V": 4.75, "PBE0-D3(BJ)": 4.86, "r²SCAN-D4": 5.38, "B2GP-PLYP-D3(BJ)": 5.46, "CCSD(T)": 5.48}, {"member": "e⁻ + Nb(O)Me2 → NbMe2 + O⁻", "ωB97M-V": 6.19, "PBE0-D3(BJ)": 6.17, "r²SCAN-D4": 6.35, "B2GP-PLYP-D3(BJ)": 6.59, "CCSD(T)": 6.53}, {"member": "e⁻ + Ta(O)Me2 → TaMe2 + O⁻", "note": "In the reference determinant of CCSD(T), TaMe2 is a mixture of spins (⟨S²⟩ is 1.10, against 0.75 for a pure doublet), which makes CCSD(T) and B2GP-PLYP-D3(BJ) less sure.", "ωB97M-V": 6.66, "PBE0-D3(BJ)": 6.83, "r²SCAN-D4": 6.93, "B2GP-PLYP-D3(BJ)": 7.09, "CCSD(T)": 6.96}, {"member": "e⁻ + W(O)Me2 → WMe2 + O⁻", "note": "The singlet of W(O)Me2 lies too close to its triplet to be sure of its spin.", "ωB97M-V": 6.15, "PBE0-D3(BJ)": 6.09, "r²SCAN-D4": 6.24, "B2GP-PLYP-D3(BJ)": 6.49, "CCSD(T)": 6.32}, {"member": "e⁻ + Si(O)Me2 → SiMe2 + O⁻", "ωB97M-V": 5.06, "PBE0-D3(BJ)": 5.11, "r²SCAN-D4": 5.26, "B2GP-PLYP-D3(BJ)": 5.23, "CCSD(T)": 5.15}, {"member": "e⁻ + Ge(O)Me2 → GeMe2 + O⁻", "note": "GeMe2 keeps 1 imaginary mode, of up to 65i cm⁻¹, which pushing the atoms that way didn't remove.", "ωB97M-V": 3.19, "PBE0-D3(BJ)": 3.32, "r²SCAN-D4": 3.44, "B2GP-PLYP-D3(BJ)": 3.46, "CCSD(T)": 3.47}, {"member": "e⁻ + Sn(O)Me2 → SnMe2 + O⁻", "ωB97M-V": 2.08, "PBE0-D3(BJ)": 2.18, "r²SCAN-D4": 2.31, "B2GP-PLYP-D3(BJ)": 2.29, "CCSD(T)": 2.33}], "agreement": {"margin": 0.05, "all methods": {"on_each_member's_sign": {"agree": 7, "disagree": 0}, "on_each_pair's_order": {"agree": 19, "disagree": 1, "too_close_to_tell": 1}}, "PBE0-D3(BJ) against ωB97M-V": {"on_each_member's_sign": {"agree": 7, "disagree": 0}, "on_each_pair's_order": {"agree": 20, "disagree": 0, "too_close_to_tell": 1}, "mean_difference": 0.0686, "mean_absolute_difference_as_percent_of_the_mean_size": 1.9, "mean_absolute_difference_in_changes_between_members_as_percent_of_their_mean_size": 5.0}, "r²SCAN-D4 against ωB97M-V": {"on_each_member's_sign": {"agree": 7, "disagree": 0}, "on_each_pair's_order": {"agree": 19, "disagree": 1, "too_close_to_tell": 1}, "mean_difference": 0.261, "mean_absolute_difference_as_percent_of_the_mean_size": 5.4, "mean_absolute_difference_in_changes_between_members_as_percent_of_their_mean_size": 8.9}, "B2GP-PLYP-D3(BJ) against ωB97M-V": {"on_each_member's_sign": {"agree": 7, "disagree": 0}, "on_each_pair's_order": {"agree": 19, "disagree": 1, "too_close_to_tell": 1}, "mean_difference": 0.361, "mean_absolute_difference_as_percent_of_the_mean_size": 7.4, "mean_absolute_difference_in_changes_between_members_as_percent_of_their_mean_size": 10.4}, "CCSD(T) against ωB97M-V": {"on_each_member's_sign": {"agree": 7, "disagree": 0}, "on_each_pair's_order": {"agree": 19, "disagree": 1, "too_close_to_tell": 1}, "mean_difference": 0.309, "mean_absolute_difference_as_percent_of_the_mean_size": 6.3, "mean_absolute_difference_in_changes_between_members_as_percent_of_their_mean_size": 10.9}}}, {"quantity": "the threshold at 0 K of dissociative ionisation, in eV", "methods_and_checks": ["A threshold is the least energy that an electron has to bring for the parts at rest, with no barrier or resonance calculated, and a negative one means that the step gives out energy. Single points in PySCF, in a triple-zeta basis with diffuse functions (quadruple zeta for CCSD(T)), on ωB97X-D3(BJ) structures, with a shared spin–orbit shift and, unless the value is vertical, zero-point energy. A member may never have been made. Each ion has the lowest form that any start reached. Other isomers weren't searched for, and may lie lower. The check that follows covers only the members that are marked as within it. On 16 measured thresholds of dissociative ionisation (of halomethanes, three hydrides and three carbonyls), ωB97M-V is off by a mean of 0.25 eV (2.1%), which passes the limit of 3% that was set beforehand, as do its trends."], "members": [{"member": "e⁻ + V(O)Me2 → VMe2⁺ (rearranged) + O + 2 e⁻", "note": "VMe2⁺ has 2 new V–H contacts at a bonding distance (2.04 Å) and 1 new C–C contact at a bonding distance (1.53 Å). So this value isn't comparable with an intact ion's. ωB97M-V is 0.83 eV from CCSD(T) for this value, so the main value is unsure. CCSD(T) is unsure, since its triples move it by 1.41 eV for this value.", "ωB97M-V": 12.68, "PBE0-D3(BJ)": 12.65, "r²SCAN-D4": 13.56, "B2GP-PLYP-D3(BJ)": 13.25, "CCSD(T)": 13.51}, {"member": "e⁻ + Nb(O)Me2 → NbMe2⁺ + O + 2 e⁻", "note": "CCSD(T) is unsure, since its triples move it by 0.64 eV for this value.", "ωB97M-V": 14.3, "PBE0-D3(BJ)": 14.2, "r²SCAN-D4": 14.47, "B2GP-PLYP-D3(BJ)": 14.55, "CCSD(T)": 14.62}, {"member": "e⁻ + Ta(O)Me2 → TaMe2⁺ + O + 2 e⁻", "ωB97M-V": 14.78, "PBE0-D3(BJ)": 14.66, "r²SCAN-D4": 14.92, "B2GP-PLYP-D3(BJ)": 14.99, "CCSD(T)": 15.02}, {"member": "e⁻ + Si(O)Me2 → SiMe2⁺ + O + 2 e⁻", "ωB97M-V": 14.27, "PBE0-D3(BJ)": 14.04, "r²SCAN-D4": 14.23, "B2GP-PLYP-D3(BJ)": 14.24, "CCSD(T)": 14.39}, {"member": "e⁻ + Ge(O)Me2 → GeMe2⁺ + O + 2 e⁻", "ωB97M-V": 12.5, "PBE0-D3(BJ)": 12.42, "r²SCAN-D4": 12.65, "B2GP-PLYP-D3(BJ)": 12.64, "CCSD(T)": 12.82}, {"member": "e⁻ + Sn(O)Me2 → SnMe2⁺ + O + 2 e⁻", "ωB97M-V": 11.21, "PBE0-D3(BJ)": 11.11, "r²SCAN-D4": 11.35, "B2GP-PLYP-D3(BJ)": 11.33, "CCSD(T)": 11.49}], "agreement": {"margin": 0.05, "all methods": {"on_each_member's_sign": {"agree": 6, "disagree": 0}, "on_each_pair's_order": {"agree": 14, "disagree": 0, "too_close_to_tell": 1}}, "PBE0-D3(BJ) against ωB97M-V": {"on_each_member's_sign": {"agree": 6, "disagree": 0}, "on_each_pair's_order": {"agree": 14, "disagree": 0, "too_close_to_tell": 1}, "mean_difference": -0.11, "mean_absolute_difference_as_percent_of_the_mean_size": 0.8, "mean_absolute_difference_in_changes_between_members_as_percent_of_their_mean_size": 4.5}, "r²SCAN-D4 against ωB97M-V": {"on_each_member's_sign": {"agree": 6, "disagree": 0}, "on_each_pair's_order": {"agree": 14, "disagree": 0, "too_close_to_tell": 1}, "mean_difference": 0.24, "mean_absolute_difference_as_percent_of_the_mean_size": 1.9, "mean_absolute_difference_in_changes_between_members_as_percent_of_their_mean_size": 18.9}, "B2GP-PLYP-D3(BJ) against ωB97M-V": {"on_each_member's_sign": {"agree": 6, "disagree": 0}, "on_each_pair's_order": {"agree": 14, "disagree": 0, "too_close_to_tell": 1}, "mean_difference": 0.21, "mean_absolute_difference_as_percent_of_the_mean_size": 1.7, "mean_absolute_difference_in_changes_between_members_as_percent_of_their_mean_size": 13.9}, "CCSD(T) against ωB97M-V": {"on_each_member's_sign": {"agree": 6, "disagree": 0}, "on_each_pair's_order": {"agree": 14, "disagree": 0, "too_close_to_tell": 1}, "mean_difference": 0.352, "mean_absolute_difference_as_percent_of_the_mean_size": 2.6, "mean_absolute_difference_in_changes_between_members_as_percent_of_their_mean_size": 15.4}}}, {"quantity": "the threshold at 0 K of dissociative attachment, with the electron on what remains, in eV", "methods_and_checks": ["A threshold is the least energy that an electron has to bring for the parts at rest, with no barrier or resonance calculated, and a negative one means that the step gives out energy. Single points in PySCF, in a triple-zeta basis with diffuse functions (quadruple zeta for CCSD(T)), on ωB97X-D3(BJ) structures, with a shared spin–orbit shift and, unless the value is vertical, zero-point energy. A member may never have been made. Each ion has the lowest form that any start reached. Other isomers weren't searched for, and may lie lower. Thresholds of attachment aren't checked against measurements."], "members": [{"member": "e⁻ + V(O)Me2 → VMe2⁻ + O", "note": "ωB97M-V is 0.58 eV from CCSD(T) for this value, so the main value is unsure. CCSD(T) is unsure, since its triples move it by 1.15 eV for this value.", "ωB97M-V": 5.65, "PBE0-D3(BJ)": 5.57, "r²SCAN-D4": 6.18, "B2GP-PLYP-D3(BJ)": 6.34, "CCSD(T)": 6.24}, {"member": "e⁻ + Nb(O)Me2 → NbMe2⁻ + O", "note": "The triplet of NbMe2⁻ lies too close to its quintet to be sure of its spin.", "ωB97M-V": 7.08, "PBE0-D3(BJ)": 6.88, "r²SCAN-D4": 7.14, "B2GP-PLYP-D3(BJ)": 7.43, "CCSD(T)": 7.27}, {"member": "e⁻ + Ta(O)Me2 → TaMe2⁻ + O", "note": "The methods disagree on the spin of TaMe2⁻: the singlet is lower in r²SCAN-D4, by up to 0.03 eV. The relaxed TaMe2⁻ is taken as the triplet in every method. In the reference determinant of B2GP-PLYP-D3(BJ), TaMe2⁻ is a mixture of spins (⟨S²⟩ is 2.25, against 2.00 for a pure triplet), which makes B2GP-PLYP-D3(BJ) less sure.", "ωB97M-V": 7.68, "PBE0-D3(BJ)": 7.76, "r²SCAN-D4": 8.13, "B2GP-PLYP-D3(BJ)": 8.03, "CCSD(T)": 7.72}, {"member": "e⁻ + Si(O)Me2 → SiMe2⁻ + O", "ωB97M-V": 6.2, "PBE0-D3(BJ)": 5.93, "r²SCAN-D4": 6.09, "B2GP-PLYP-D3(BJ)": 6.19, "CCSD(T)": 6.09}, {"member": "e⁻ + Ge(O)Me2 → GeMe2⁻ + O", "ωB97M-V": 4.2, "PBE0-D3(BJ)": 4.11, "r²SCAN-D4": 4.24, "B2GP-PLYP-D3(BJ)": 4.34, "CCSD(T)": 4.32}, {"member": "e⁻ + Sn(O)Me2 → SnMe2⁻ + O", "ωB97M-V": 2.84, "PBE0-D3(BJ)": 2.76, "r²SCAN-D4": 2.91, "B2GP-PLYP-D3(BJ)": 2.96, "CCSD(T)": 2.96}], "agreement": {"margin": 0.05, "all methods": {"on_each_member's_sign": {"agree": 6, "disagree": 0}, "on_each_pair's_order": {"agree": 14, "disagree": 1}}, "PBE0-D3(BJ) against ωB97M-V": {"on_each_member's_sign": {"agree": 6, "disagree": 0}, "on_each_pair's_order": {"agree": 15, "disagree": 0}, "mean_difference": -0.107, "mean_absolute_difference_as_percent_of_the_mean_size": 2.4, "mean_absolute_difference_in_changes_between_members_as_percent_of_their_mean_size": 6.3}, "r²SCAN-D4 against ωB97M-V": {"on_each_member's_sign": {"agree": 6, "disagree": 0}, "on_each_pair's_order": {"agree": 14, "disagree": 1}, "mean_difference": 0.173, "mean_absolute_difference_as_percent_of_the_mean_size": 3.7, "mean_absolute_difference_in_changes_between_members_as_percent_of_their_mean_size": 13.3}, "B2GP-PLYP-D3(BJ) against ωB97M-V": {"on_each_member's_sign": {"agree": 6, "disagree": 0}, "on_each_pair's_order": {"agree": 14, "disagree": 1}, "mean_difference": 0.273, "mean_absolute_difference_as_percent_of_the_mean_size": 4.9, "mean_absolute_difference_in_changes_between_members_as_percent_of_their_mean_size": 13.2}, "CCSD(T) against ωB97M-V": {"on_each_member's_sign": {"agree": 6, "disagree": 0}, "on_each_pair's_order": {"agree": 14, "disagree": 1}, "mean_difference": 0.158, "mean_absolute_difference_as_percent_of_the_mean_size": 3.5, "mean_absolute_difference_in_changes_between_members_as_percent_of_their_mean_size": 11.8}}}]}